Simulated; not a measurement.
{"formula": "LiCu2F6", "space_group": "P4_2/mnm", "property": "magnetic ordering temperature, exchange couplings and magnons", "method": {"name": "r²SCAN fit to collinear orders' energies, with a classical Monte Carlo", "program": "The DFT code and UppASD 6.0.2", "known_error": "Our tests had too few crystals with such spins to give its error."}, "notes": ["These values belong to the calculated collinear order, which may well not be the real one, and another order would have others.", "The couplings are from the energies of collinear orders, with the relaxed crystal held. 20 runs were made, in cells of up to 36 atoms. The k-meshes have 50 to 100 points. The order's distortion, which is averaged out of the structure, is left out of these runs too. It lowers the calculated order, so the model can understate that order's stability and its ordering temperature.", "The Curie–Weiss temperature is much rougher than an ordering temperature, and can have the wrong sign where couplings compete.", "With the same couplings, quantum spins S would have mean-field and Curie–Weiss temperatures (S + 1)/S times as large as these classical ones.", "The remaining notes are on the crystal's structure and ground state.", "r²SCAN can choose the wrong magnetic order, or give one to a crystal that really has none."], "caution": "Some of these results are doubtful; see the notes after them.", "structure": {"cell": {"a": 4.625, "c": 8.86}, "sites": [["Li", "2a", 0, 0, 0], ["Cu", "4e", 0, 0, 0.3318], ["F", "4f", 0.3101, 0.3101, 0], ["F", "8j", 0.3022, 0.3022, 0.3264]], "relaxed_in": "r²SCAN", "starting_structure": "a calculated one from the Materials Project"}, "values": {"neel_temperature_K": null}, "ground_state": {"method": "r²SCAN", "program": "dft", "energy_above_hull_meV_per_atom": 0, "magnetic_order": "antiferromagnetic"}, "notes_on_the_results": {"notes": ["This fit gave KCuF₃ five times its measured temperature, so with spins on Cu none of the figures below is given as a value.", "They are fitted to E = −Σ J e·e over pairs of unit vectors, so a positive J favours parallel spins. There are 10 couplings, out to 7.5 Å, which take in those of longer bonds. Of the couplings, 2 are too small to tell from none, and taken as none. The fit has no separate term for 3 bonds within that reach, the shortest at 6.54 Å, so their couplings are either missing or taken in by others. The fit misses the energies by 0.86 meV per spin, where those energies span 69 meV per spin. With only 7 of the couplings it misses by 1.3, so the others may be standing in for something else, and the results are rough. The spins are Cu 1.5 μB, by the orders' net moments.", "The chief couplings in meV, each with the first atom's number of such neighbours and how their spins lie: Cu–Cu +2.0 (1 at 2.98 Å, opposed), +15.2 (4 at 3.58 Å, half opposed), −8.7 (4 at 4.63 Å, opposed), +1.2 (4 at 5.51 Å, half opposed), +0.8 (4 at 5.51 Å, half opposed), −1.1 (2 at 6.54 Å, parallel), −0.7 (2 at 7.19 Å, opposed), +0.40 (4 at 7.48 Å, parallel).", "All of one atom's couplings add up to: Cu +33.4 meV. In such a sum each counts as positive where it favours this order. In the model, parallel spins lie 0.18 meV per spin below this order, with the structure held.", "Cooled in UppASD, the model ends in a spiral or canted state, 1.5 meV per spin below this order. That gain is 8.1% of the cooled state's energy. In that state the Cu–Cu pairs at 3.58 Å that are opposed in this order have a mean cosine of +0.15, and the Cu–Cu pairs at 4.63 Å that are opposed in this order have a mean cosine of +0.09. The gain is under twice what the fit misses its own energies by, so it doesn't show which state is really lower.", "In a classical Monte Carlo (UppASD) the cooled state orders at 45 K, against 141 K in mean field. That state isn't the collinear order that was calculated. The Curie–Weiss temperature is +128 K for these classical spins.", "The remaining notes are on the crystal's structure and ground state.", "Learned potentials relaxed some other structures of this formula and put them higher, and DFT didn't calculate them, so one may still be lower.", "In its magnetic order, a distortion strains the crystal by up to 1.8% and shifts atoms by up to 0.02 Å, which is averaged out in the structure that is given.", "Without a U, the gap in r²SCAN of a compound with moments on an open d shell can be several times too narrow."]}, "run_times": {"this_property": ["r²SCAN single point, 16 runs (36 atoms, spin-polarised): from 10 s (64 k-points) to 50 s (60 k-points) on 16 vCPUs (Intel Xeon), summing to 7.0 min.", "r²SCAN single point, 4 runs (18 atoms, 100 k-points, spin-polarised): 31 to 58 s each on 4 vCPUs (Intel Xeon), summing to 3.0 min.", "UppASD, classical Heisenberg Monte Carlo temperature scan with the model's ground state (8 spins and 100 couplings per cell, supercells of some thousands of spins): 32 s on 16 vCPUs (Intel Xeon).", "Together these used 2.2 vCPU-hours."]}}